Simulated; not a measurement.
{"formula": "Ca2BiVO6", "space_group": "Cmc2_1", "property": "point defect", "of": {"defect": "Ca on Bi's site"}, "method": {"name": "HSE06 supercell at one k-point, with the atoms held where r²SCAN left them after a search in PBEsol, and corrected for its size", "program": "VASP 6.6.1, with our DFT code for the band gap and the permittivities, and pydefect 0.10.1 for the correction", "known_error": "This sort of defect wasn't checked systematically, but donors' levels deeper than 0.1 eV were 0.3 eV from measured ones on average, and anion vacancies' 0.5 eV; it binds localised holes less deeply than our study in r²SCAN, by up to 2 eV in the widest gaps."}, "notes": ["Charges from +3 to −1 were calculated, in a supercell of 80 atoms whose images lie 10.5 Å apart. There, at one mean-value k-point, away from Γ, VASP relaxed 14 defect structures with PBEsol, and then, with r²SCAN, the best at each charge that the defect held. A relaxation stops, often at its first step in the second functional, once it is predicted to gain under 4 meV more in the first or 8 meV in the second, and that gain is counted. One that runs out of steps may have up to 50 meV left. The size correction (after Kumagai and Oba) uses a static permittivity of 9.9 to 15.7 by axis.", "This Ca has no valence electron left to give once the defect's charge is −1, so at +1 the further holes are on the host's atoms. Only the nearest neighbours are listed, so longer bonds may be left out."], "caution": "Some of these results are doubtful; see the notes after them.", "structure": {"cell": {"a": 8.877, "b": 11.937, "c": 5.545}, "sites": [["Ca", "8b", 0.1965, 0.1064, 0], ["Bi", "4a", 0, 0.4099, 0.0139], ["V", "4a", 0, 0.1836, 0.4523], ["O", "4a", 0, 0.0534, 0.3216], ["O", "4a", 0, 0.1825, 0.7621], ["O", "8b", 0.1525, 0.496, 0.7532], ["O", "8b", 0.1559, 0.2475, 0.3343]], "relaxed_in": "r²SCAN", "starting_structure": "a calculated one from the Materials Project"}, "values": {"host_band_gap_eV": 4.2, "stable_charges": [2, 1, -1], "further_charges_may_be_stable": true, "transition_levels": [{"charges": "+2/+1", "above_valence_band_eV": 0.1, "below_conduction_band_eV": 4.1}, {"charges": "+1/-1", "above_valence_band_eV": 0.67, "below_conduction_band_eV": 3.54}]}, "ground_state": {"method": "r²SCAN", "program": "our DFT code", "energy_above_hull_meV_per_atom": 0, "magnetic_order": "none"}, "notes_on_the_results": {"notes": ["VASP then ran HSE06 on five of the defect's structures and on the perfect cell, with the atoms held. Those are the states that were stable in r²SCAN or might become so, and the hybrid hasn't tested any other charge. The valence-band top is the perfect cell's highest level, moved by r²SCAN's step from its k-point to the true top, and the gap of 4.2 eV is HSE06's by our DFT code. These values leave out spin–orbit coupling, which hardly changes the ground state's gap.", "As the Fermi level rises through the gap, the defect's charge goes from +2 to +1, then −1. (+2/+1) lies 0.10 eV above the valence-band top and 4.10 eV below the conduction-band bottom. (+1/−1) lies 0.67 eV above the valence-band top and 3.54 eV below the conduction-band bottom. It takes more than one electron at once, but there the charge 0 lies 0.01 eV higher, so near that a negative U isn't shown.", "Counting from the valence-band top, the study from r²SCAN's energies, in the same gap, has (+2/0) unsettled at 0.05 eV; (0/−1) at 1.07 eV. That study's energy at a charge of 0 isn't plain r²SCAN's, whose self-interaction tends to spread a carrier. The trapped hole's energy is taken from its orbital, as calculated in the same structure without that carrier.", "At a charge of −1, it has 7 O at 2.31 to 2.78 Å, where Bi had 5 O at 2.20 to 2.97 Å. At a charge of +1, it has 7 O at 2.30 to 2.66 Å, where Bi had 4 O at 2.20 to 2.23 Å, and lies 0.4 Å off the site, and two O have formed a bond of 1.53 Å. At a charge of +2, with one unpaired electron and 85% of the atoms' spin on two O, it has 7 O at 2.33 to 2.61 Å, where Bi had 4 O at 2.20 to 2.23 Å, and lies 0.6 Å off the site, and two O have formed a bond of 1.38 Å.", "At a charge of +2, HSE06 leaves a force of 1.5 eV/Å, net of any in the perfect cell, on an atom, so that state might gain up to some tenths of an eV by relaxing. With self-interaction taken out, the study in r²SCAN traps a hole 1.07 eV from the valence-band top, at a charge of 0. Methods can differ by half an eV or more on such a carrier, even on one structure.", "That near the valence-band top, and at so high a charge, (+2/+1) may not lie in the gap at all, given the error of the correction for the cell's size.", "In the study in r²SCAN, the last hole at a charge of +2 is bound hardly more deeply, if at all, than one that traps itself in the perfect crystal, which gains 0.37 eV with its self-interaction avoided. So it may belong or pass to the host, and that charge may not be stable. In such a compound of Bi and V, HSE06's gap may be too wide as well as too narrow, and the levels' depths err with it.", "The remaining notes are on the crystal's structure and ground state.", "Without spin–orbit coupling, a wide gap in r²SCAN of an oxide of Bi is typically within about 10% of the measured edge of absorption."]}, "run_times": {"this_property": ["Our DFT code, r²SCAN single point (20 atoms, 36 k-points): 10 s on 4 vCPUs (AMD EPYC 9R45).", "Our DFT code, HSE06 single point with band energies (20 atoms, 36 k-points, bands at 4 k-points): 1.8 min on 16 vCPUs (AMD EPYC).", "Our DFT code, r²SCAN single point with band energies (20 atoms, 64 k-points, bands at 4 k-points): 21 s on 4 vCPUs (Intel Xeon 6975P-C).", "Our DFT code, r²SCAN DFPT Γ-point phonons, permittivity and Born charges with their ground state (20 atoms, 36 k-points, further k-points of its own for the field's response): 6 s on one H100 GPU.", "pydefect, finite-size charge corrections, 24 runs: 2 to 4 s each on 4 vCPUs, summing to 58 s.", "Its runs, timed or not, include those on the perfect crystal, and the semilocal search for the defect's structures."]}}